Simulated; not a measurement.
{"formula": "SrGdAgSe2S", "space_group": "Cmcm", "property": "band gap", "method": {"name": "HSE06, without phonons or spin–orbit coupling", "program": "dft", "known_error": "In our tests on 80 compounds of Cu or Ag, HSE06 missed the measured gap by 0.35 eV on average, and was usually too narrow."}, "notes": ["Whether the gap is direct is judged in the zone of the magnetic cell, which is twice as large as the crystal's primitive cell and folds its bands.", "HSE06 with spin–orbit coupling isn't set up here for magnets.", "The remaining notes are on the crystal's structure and ground state.", "r²SCAN+rVV10 can choose the wrong magnetic order, or give one to a crystal that really has none."], "structure": {"cell": {"a": 4.16, "b": 13.578, "c": 10.404}, "sites": [["Ag", "4c", 0, 0.4757, 0.25], ["Sr", "4c", 0, 0.7429, 0.25], ["Gd", "4a", 0, 0, 0], ["Se", "8f", 0, 0.3554, 0.0556], ["S", "4c", 0, 0.0836, 0.25]], "relaxed_in": "r²SCAN+rVV10", "starting_structure": "a calculated one from the Open Quantum Materials Database"}, "values": {"band_gap_eV": 2.26, "gap_type": "indirect", "least_direct_gap_eV": 2.63, "band_gap_with_spin_orbit_eV": null}, "ground_state": {"method": "r²SCAN+rVV10", "program": "dft", "energy_above_hull_meV_per_atom": 7, "band_gap_eV": 1.81, "magnetic_order": "antiferromagnetic"}, "run_times": {"this_property": ["HSE06 single point with band energies (24 atoms, 12 k-points, bands at 6 k-points, spin-polarised): 94 s on 32 vCPUs (Intel Xeon).", "PBEsol+U single point (24 atoms, 6 k-points, spin-polarised): 31 s on 4 vCPUs (Intel Xeon).", "HSE06 single point (24 atoms, 12 k-points, spin-polarised): 76 s on 16 vCPUs (Intel Xeon).", "Together these used 72 vCPU-minutes."]}}